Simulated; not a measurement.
{"formula": "C24H28O11S2", "space_group": "C2", "property": "refractive index and optical absorption", "method": {"name": "r²SCAN+rVV10 by independent particles, moved to HSE06's gap, without excitons, local fields, phonons or spin–orbit coupling", "program": "dft", "known_error": "In our tests on three crystals of molecules or rare-gas atoms the refractive index was 6 to 9% too high, partly because their relaxed cells are denser than the measured ones."}, "notes": ["Local fields, which are strong in a molecule or a molecular ion, would lower the index most along its bonds, and can halve the birefringence, though they hardly changed a carbonate's.", "The onsets rest on HSE06's gap, which is too narrow in such crystals, and leave out excitons, which lower a real edge and so take back much of that error, or reverse it. In our two tests, that gap lay 0.3 and 0.4 eV above the measured edge of absorption.", "Coordinates of k are in the reciprocal axes of the conventional cell.", "The remaining notes are on the crystal's structure and ground state.", "In a crystal of molecules, the gap in r²SCAN+rVV10 was typically 35 to 45% narrower than by G₀W₀ in our tests."], "values": {"refractive_index_at_long_wavelengths": 1.65, "electronic_permittivity": 2.72, "refractive_index_at_589_nm": 1.68, "refractive_index_at_589_nm_by_polarisation": {"at 24° from c": 1.59, "along b": 1.67, "at 26° from a": 1.76}, "birefringence_at_long_wavelengths": 0.148, "birefringence_at_589_nm": 0.169, "abbe_number": 34, "onset_of_direct_absorption_at_1_per_μm_eV": 5.24, "onset_above_band_gap_eV": 0.11, "onset_of_direct_absorption_at_10_per_μm_eV": 5.37, "direct_absorption_at_589_nm_per_μm": 0, "efficiency_of_an_ideal_solar_cell_0.5_μm_thick_by_direct_absorption_percent": 0.0}, "structure": {"cell": {"a": 15.325, "b": 5.551, "c": 14.696, "beta": 91.5}, "sites": [["C", "4c", 0.0477, 0, 0.0163], ["C", "4c", 0.0496, 0.7215, 0.1492], ["C", "4c", 0.0629, 0.7409, 0.048], ["C", "4c", 0.1005, 0.1275, 0.5506], ["C", "4c", 0.1512, 0.4748, 0.3232], ["C", "4c", 0.1711, 0.1879, 0.9528], ["C", "4c", 0.1634, 0.6907, 0.3701], ["C", "4c", 0.1858, 0.0783, 0.5987], ["C", "4c", 0.2129, 0.2484, 0.8649], ["C", "4c", 0.1992, 0.866, 0.6484], ["C", "4c", 0.2197, 0.3133, 0.3126], ["C", "4c", 0.245, 0.7408, 0.4084], ["H", "4c", -0.0139, 0.7899, 0.1684], ["H", "4c", 0.0516, -0.0053, 0.5685], ["H", "4c", 0.0601, 0.1343, 0.0691], ["H", "4c", 0.1087, 0.1235, 0.4768], ["H", "4c", 0.0761, 0.3064, 0.5672], ["H", "4c", 0.1005, 0.8199, 0.1869], ["H", "4c", 0.1281, 0.6779, 0.0309], ["H", "4c", 0.1092, 0.8145, 0.3763], ["H", "4c", 0.1456, 0.7407, 0.6557], ["H", "4c", 0.1644, 0.2656, 0.8096], ["H", "4c", 0.2505, 0.4135, 0.8739], ["H", "4c", 0.2091, 0.1471, 0.2752], ["H", "4c", 0.2448, 0.4069, 0.554], ["H", "4c", 0.2434, 0.6, 0.1518], ["O", "2a", 0, 0.5943, 0], ["O", "4c", 0.0159, 0.5572, 0.683], ["O", "4c", 0.0367, 0.1469, 0.2782], ["O", "4c", 0.0547, 0.4671, 0.1723], ["O", "4c", 0.0984, 0.0545, 0.9382], ["O", "4c", 0.1978, 0.2472, 0.0277], ["S", "4c", 0.0479, 0.403, 0.2771]], "relaxed_in": "r²SCAN+rVV10", "starting_structure": "a measured one from the Crystallography Open Database"}, "ground_state": {"method": "r²SCAN+rVV10", "program": "dft", "energy_above_hull_meV_per_atom": 218, "magnetic_order": "none"}, "notes_on_the_results": {"notes": ["Every transition is moved up by 0.91 eV, which makes the least direct gap 5.24 eV, as in HSE06. The band gap in HSE06 is 5.13 eV, and without phonons nothing is absorbed between the two.", "The transition across r²SCAN+rVV10's least direct gap, at a point near k = (0.17, 0.4, 0), is weak: its Kane energy 2|p|²/m is 0.03 eV, as a mean over polarisations. The first transition at that point whose mean Kane energy is 1 eV or more lies 0.22 eV higher.", "Some polarisation reaches 1 per μm at 5.24 eV, and at 5.39 eV all of them do, a spread of 0.14 eV. The first polarisation lies at 31° from a and the last at 13° from c, 73° apart.", "Up to 12 eV, the mean ε₂, smoothed by 0.1 eV, has peaks of 4.0 at 5.7 eV, 2.7 at 6.2 eV and 0.80 at 7.4 eV.", "The remaining notes are on the crystal's structure and ground state.", "Its volume ends 7% smaller than in the measured structure from which it began. The calculation leaves out thermal and zero-point expansion."]}, "run_times": {"this_property": ["HSE06 single point with band energies (65 atoms, 12 k-points, bands at 5 k-points): 48 s on 16 vCPUs (AMD EPYC).", "r²SCAN+rVV10 single point with independent-particle optics (65 atoms, 30 k-points, 255 bands, k·p interpolation between the k-points): 63 s on 16 vCPUs (AMD EPYC).", "r²SCAN+rVV10 single point with independent-particle optics (65 atoms, 30 k-points, 1 k-point for the optics, 97 empty bands): 50 s on 16 vCPUs (AMD EPYC).", "Together these used 43 vCPU-minutes."]}}